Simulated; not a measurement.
{"formula": "C14H12Cl2O2", "space_group": "P-1", "property": "band gap", "method": {"name": "HSE06, without phonons or spin–orbit coupling, but for the values that name the coupling", "program": "dft", "known_error": ""}, "notes": ["Coordinates of k are in the reciprocal axes of the conventional cell."], "values": {"band_gap_eV": 2.69, "gap_type": "indirect", "valence_top_at": "zone-boundary point k = (0.5, 0.5, 0.5)", "conduction_bottom_at": "zone-boundary point k = (0, 0, 0.5)", "least_direct_gap_eV": 3.18, "least_direct_gap_at": "zone-boundary point k = (0.5, 0.5, 0)", "band_gap_with_spin_orbit_eV": 2.69}, "structure": {"cell": {"a": 4.277, "b": 9.912, "c": 14.514, "alpha": 88.74, "beta": 87.68, "gamma": 78.28}, "sites": [["C", "2i", 0.0194, 0.2865, 0.439], ["C", "2i", 0.0152, 1.0041, 0.8547], ["C", "2i", 0.0624, 0.1903, 0.2769], ["C", "2i", 0.1146, 0.291, 0.3411], ["C", "2i", 0.092, 0.9186, 0.6977], ["C", "2i", 0.137, 0.0999, 0.1197], ["C", "2i", 0.129, 0.0135, 0.7624], ["C", "2i", 0.1798, 0.1996, 0.1839], ["C", "2i", 0.2732, 0.3939, 0.3092], ["C", "2i", 0.3397, 0.3053, 0.1574], ["C", "2i", 0.3464, 0.6518, 0.1612], ["C", "2i", 0.389, 0.404, 0.2178], ["C", "2i", 0.3657, 0.1433, 0.6498], ["C", "2i", 0.4395, 0.4849, 0.8145], ["H", "2i", 0.0474, 0.0818, 0.9028], ["H", "2i", 0.1383, 0.3483, 0.4832], ["H", "2i", 0.1815, 0.9251, 0.6277], ["H", "2i", 0.2306, 0.1078, 0.0497], ["H", "2i", 0.1602, 0.6871, 0.2136], ["H", "2i", 0.1577, 0.1606, 0.6065], ["H", "2i", 0.2852, 0.4634, 0.7607], ["H", "2i", 0.2846, 0.5208, 0.8741], ["H", "2i", 0.43, 0.3095, 0.0865], ["H", "2i", 0.4701, 0.2346, 0.6495], ["H", "2i", 0.4549, 0.9437, 0.3757], ["H", "2i", 0.4859, 0.731, 0.1479], ["O", "2i", 0.17, 0.7786, 0.526], ["O", "2i", 0.2723, 0.1211, 0.7438], ["Cl", "2i", 0.1392, 0.64, 0.0561], ["Cl", "2i", 0.3226, 0.5233, 0.3837]], "relaxed_in": "r²SCAN+rVV10", "starting_structure": "a measured one from the Crystallography Open Database"}, "ground_state": {"method": "r²SCAN+rVV10", "program": "dft", "energy_above_hull_meV_per_atom": 218, "band_gap_eV": 2.05, "magnetic_order": "none"}, "notes_on_the_results": {"notes": ["Spin–orbit coupling doesn't change the gap in r²SCAN on this structure, and so is taken not to change HSE06's.", "The remaining notes are on the crystal's structure and ground state.", "Its volume ends 7% smaller than in the measured structure from which it began. The calculation leaves out thermal and zero-point expansion."]}, "run_times": {"this_property": ["HSE06 single point with band energies (60 atoms, 20 k-points, bands at 4 k-points): 40 s on 32 vCPUs (AMD EPYC).", "r²SCAN single point, 2 runs (60 atoms): 8 s (20 k-points) and 19 s (72 k-points) on 16 vCPUs (AMD EPYC).", "r²SCAN single point with band energies, 2 runs (60 atoms, 20 k-points): 19 s (bands at 71 k-points) and 62 s (bands at 59 k-points) on 16 vCPUs.", "r²SCAN+SOC single point with band energies (60 atoms, 20 k-points, with a search for the band edges over many further k-points): 23 s on 16 vCPUs (AMD EPYC).", "Together these used 56 vCPU-minutes.", "Of these, the runs added for a study of the band edges with spin–orbit coupling (methods run: r²SCAN, r²SCAN+SOC) used 35 vCPU-minutes.", "A calculation may also rest on runs that weren't added for it."]}}